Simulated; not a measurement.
{"material": "amorphous SiO₂/largely crystalline HfO₂ with an oxide layer of Pa", "family": "dipole layers between amorphous silica and largely crystalline hafnia", "design": {"dopant": "Pa", "codopant": null, "share": 50}, "added_cations_1e14_per_cm2": {"Pa": 7.26}, "method": "Learned potentials made this structure. NEP89 quenched the two films, and PET-MAD relaxed them, and then, with every mass set to 25 u, melted the middle of the stack at 5000 K, held it at 3200 K for 4.5 ps, cooled it to 1400 K in 9 ps and then to 100 K, and relaxed it. r²SCAN at 500 eV (PAW, Γ point, dipole correction) then relaxed it for up to 12 steps, towards 0.12 eV/Å. Atoms tagged 0 stayed where the potentials put them, and those tagged 2 moved as one body. The undoped stacks' and crystalline oxides' values were calculated beforehand in the DFT code, with the same PAW files. A threshold shift is the vacuum step of a blank, which is the same stack with a layer of HfO₂, less this stack's.", "check_against_measurements": "This method missed its check: for six elements, differences between mean shifts were 0.32 V off, where 0.25 was allowed and predicting no change gives 0.44. That supports a large change's direction, and not its size. The other quantities are unchecked. No measured shift was compared for Pa.", "limits": "There is no silicon channel, gate metal or fixed charge, and the layer was put at the interface by hand. The potentials have no explicit long-range electrostatics. PET-MAD's energies favour large dipoles more than r²SCAN's do, so it probably exaggerates differences between layers. The slab's free faces can set its gap. The melt's height is fixed by an assumed volume for each oxide, which the added thickness mostly repeats.", "note": "This is one small glass. Its step scatters from glass to glass by 0.6 to 1.2 V, depending on the layer, so only the mean of many is a prediction. A state's shares are as the DFT code divides it among the atoms, and another division would give other shares.", "zero_of_the_shifts": "The blank only adds HfO₂ to HfO₂, which should shift nothing, yet its vacuum step lies 0.26 ± 0.05 V from that of the stack with no layer, for an unknown cause. So the zero of these shifts is unsure by about that much, and those from the blank were mostly more negative than the measured ones.", "threshold_shift_of_all_cells_V": {"mean": -0.263, "standard_error": 0.056, "cells": 127, "mean_from_the_stack_with_no_layer": 0.001}, "r2SCAN": {"vacuum_step_hafnia_less_silica_eV": -0.632, "slab_gap_eV": 2.658, "highest_filled_state_shares": {"O": 0.91, "Si": 0.01, "Hf": 0.01, "Pa": 0.06}, "lowest_empty_state_shares": {"O": 0.1, "Si": 0.01, "Hf": 0.0, "Pa": 0.89}, "threshold_shift_V": -1.012, "largest_force_left_eV_per_angstrom": 0.047, "dopants": {"Pa": {"effective_coordination_number": 5.34, "oxygen_bond_angstrom": 2.165, "share_of_its_oxygens_on_Si": 0.33, "share_of_its_oxygens_on_Hf": 0.47}}, "Si_O_Si_bridges": 41, "oxygens_on_one_Si": 14, "O_O_bonds": 0}, "structure_from_the_learned_potentials": {"cell_angstrom": [10.5, 10.5, 30.0], "elements": "O O O O O O Si Si Si O O O Si O Si Si Si Si O O O O O Si O O O Si O O Si O O O Si O O O Si O O Si O O O O O Si Si O Si O O O O O Si O O Si O Si O Si Si Si O O Si O O O O Hf Hf O Hf Hf O O Hf O O O Hf O O O O O O O Hf O Hf O O O O O Hf Hf O O O Hf Hf Hf O Hf O Hf O O O Hf O Hf O O O O O Hf O O O O O Hf O O Hf O Hf O O O Hf O O Hf Hf O O O Pa Pa O Pa O O O O O Pa O Pa O O Pa O O Pa O Pa O O O O O O", "tags": "1100110000001101000110000111010110110110110000010000101110000101010101111222211212222121212221212122212221121111211212122121111222121111111122121111111111111111111111111111", "positions_angstrom": [[4.483, 6.873, 15.098], [3.531, 5.417, 10.636], [2.245, 6.961, 6.043], [9.739, 0.756, 5.256], [0.821, 1.26, 11.162], [9.006, 8.15, 11.76], [4.377, 3.445, 6.824], [8.325, 4.834, 6.605], [2.793, 5.748, 6.971], [3.972, 4.904, 6.192], [1.731, 2.239, 8.894], [9.006, 8.667, 5.584], [3.798, 3.379, 13.861], [0.323, 9.656, 12.653], [6.05, 4.673, 8.833], [7.534, 5.341, 13.215], [5.438, 9.182, 6.661], [8.047, 7.608, 6.381], [8.058, 1.578, 7.027], [4.252, 4.184, 15.188], [4.281, 7.977, 10.502], [2.16, 9.079, 7.794], [0.265, 2.458, 6.833], [9.608, 6.411, 8.616], [4.755, 3.789, 8.385], [7.044, 3.959, 9.868], [5.624, 9.419, 17.377], [1.028, 10.17, 11.309], [3.973, 8.956, 5.985], [7.98, 4.051, 12.291], [6.451, 1.424, 6.905], [3.826, 1.368, 19.047], [1.447, 3.823, 10.922], [10.213, 9.863, 7.464], [8.078, 3.2, 10.898], [9.597, 2.989, 10.206], [1.187, 9.284, 5.386], [5.67, 6.169, 9.377], [2.304, 4.99, 11.615], [9.506, 5.06, 7.717], [9.074, 6.2, 10.093], [5.238, 5.462, 15.476], [5.422, 9.258, 8.304], [1.712, 4.614, 7.443], [3.032, 2.526, 6.711], [6.487, 8.022, 6.254], [5.645, 2.652, 6.193], [4.092, 6.58, 9.713], [9.346, 2.083, 6.167], [3.34, 6.514, 8.284], [2.411, 8.58, 6.258], [6.914, 4.845, 7.452], [6.808, 6.381, 12.149], [8.411, 7.38, 7.99], [0.511, 9.457, 9.927], [5.621, 5.526, 17.053], [0.714, 2.578, 10.252], [0.404, 7.352, 8.387], [8.251, 6.157, 5.668], [1.647, 2.975, 7.465], [6.047, 0.08, 6.101], [4.116, 9.361, 11.399], [5.942, 1.275, 8.438], [2.215, 1.094, 15.25], [10.173, 9.781, 5.842], [5.964, 10.405, 9.339], [8.738, 3.546, 5.683], [2.98, 4.441, 12.949], [0.667, 8.96, 8.407], [2.802, 2.146, 14.17], [2.586, 9.773, 11.44], [7.3, 9.692, 9.916], [3.692, 6.655, 18.983], [2.024, 4.472, 23.211], [9.021, 4.465, 23.217], [0.272, 0.33, 22.92], [0.278, 7.055, 24.313], [7.276, 8.142, 20.636], [5.589, 9.458, 20.98], [7.275, 5.581, 22.933], [7.397, 8.34, 17.203], [7.275, 0.332, 22.926], [5.527, 5.911, 24.744], [0.257, 3.052, 22.728], [3.774, 1.802, 24.312], [9.054, 9.384, 21.128], [2.022, 0.662, 24.73], [2.002, 6.945, 20.856], [5.521, 3.1, 24.697], [1.947, 9.47, 21.096], [2.032, 8.355, 24.676], [3.791, 8.304, 22.724], [0.268, 1.803, 24.312], [7.108, 6.942, 18.832], [3.782, 7.057, 24.312], [1.172, 6.487, 14.581], [9.028, 8.352, 24.69], [7.226, 4.264, 19.043], [2.028, 5.915, 24.736], [2.016, 3.102, 24.678], [5.528, 9.717, 23.208], [0.239, 8.233, 20.587], [9.024, 0.657, 24.737], [3.777, 0.332, 22.918], [5.532, 8.353, 24.687], [7.219, 2.835, 20.544], [5.468, 0.106, 19.218], [5.527, 4.466, 23.22], [3.696, 9.404, 19.22], [5.382, 5.48, 19.089], [7.078, 1.504, 18.783], [3.78, 7.969, 20.603], [5.519, 0.657, 24.735], [7.682, 9.889, 13.151], [5.531, 6.896, 20.716], [7.271, 1.803, 24.319], [2.09, 1.647, 20.968], [9.023, 9.716, 23.21], [8.235, 1.658, 14.156], [9.03, 5.91, 24.741], [3.782, 3.053, 22.731], [5.588, 1.627, 20.806], [3.779, 5.579, 22.927], [2.141, 0.223, 19.494], [2.262, 8.168, 16.906], [5.533, 4.179, 20.984], [1.999, 4.213, 21.06], [9.015, 3.1, 24.695], [7.27, 3.05, 22.734], [2.026, 9.721, 23.204], [7.469, 9.455, 19.086], [0.274, 5.578, 22.927], [3.871, 2.774, 20.595], [1.427, 5.055, 17.231], [0.334, 2.815, 20.695], [9.004, 4.2, 21.05], [3.719, 4.148, 19.102], [9.493, 2.32, 17.17], [0.804, 3.048, 17.348], [9.021, 6.727, 17.14], [0.272, 8.302, 22.727], [7.28, 7.057, 24.319], [2.076, 5.479, 19.388], [7.281, 8.301, 22.729], [1.352, 6.272, 11.767], [8.992, 6.922, 20.665], [9.046, 0.63, 18.543], [7.47, 7.656, 10.659], [6.527, 5.157, 14.467], [9.298, 10.469, 14.45], [0.275, 4.132, 19.144], [2.219, 1.864, 16.682], [0.613, 0.887, 14.988], [0.343, 9.624, 19.018], [4.939, 0.054, 10.594], [0.005, 7.284, 13.113], [2.994, 10.184, 15.196], [8.938, 5.558, 19.037], [5.675, 0.438, 14.866], [8.941, 5.964, 13.701], [6.39, 1.048, 13.01], [5.07, 2.742, 13.069], [6.788, 8.241, 15.349], [4.809, 9.005, 15.216], [8.659, 9.919, 16.785], [0.726, 7.164, 16.598], [4.851, 9.28, 12.811], [0.395, 6.804, 18.988], [7.45, 1.751, 11.239], [9.076, 1.726, 20.463], [0.755, 1.697, 18.901], [10.012, 8.473, 14.939]]}, "structure_after_r2SCAN": {"cell_angstrom": [10.5, 10.5, 30.0], "elements": "O O O O O O Si Si Si O O O Si O Si Si Si Si O O O O O Si O O O Si O O Si O O O Si O O O Si O O Si O O O O O Si Si O Si O O O O O Si O O Si O Si O Si Si Si O O Si O O O O Hf Hf O Hf Hf O O Hf O O O Hf O O O O O O O Hf O Hf O O O O O Hf Hf O O O Hf Hf Hf O Hf O Hf O O O Hf O Hf O O O O O Hf O O O O O Hf O O Hf O Hf O O O Hf O O Hf Hf O O O Pa Pa O Pa O O O O O Pa O Pa O O Pa O O Pa O Pa O O O O O O", "tags": "1100110000001101000110000111010110110110110000010000101110000101010101111222211212222121212221212122212221121111211212122121111222121111111122121111111111111111111111111111", "positions_angstrom": [[4.694, 6.777, 14.867], [3.6, 5.367, 10.584], [2.245, 6.961, 6.043], [9.739, 0.756, 5.256], [0.905, 1.282, 11.171], [9.022, 8.091, 11.686], [4.377, 3.445, 6.824], [8.325, 4.834, 6.605], [2.793, 5.748, 6.971], [3.972, 4.904, 6.192], [1.731, 2.239, 8.894], [9.006, 8.667, 5.584], [3.987, 3.357, 13.74], [0.293, 9.666, 12.594], [6.05, 4.673, 8.833], [7.673, 5.291, 13.141], [5.438, 9.182, 6.661], [8.047, 7.608, 6.381], [8.058, 1.578, 7.027], [4.43, 4.118, 15.097], [4.282, 7.97, 10.494], [2.16, 9.079, 7.794], [0.265, 2.458, 6.833], [9.608, 6.411, 8.616], [4.755, 3.789, 8.385], [7.054, 3.945, 9.852], [5.848, 9.369, 17.268], [1.074, 10.191, 11.298], [3.973, 8.956, 5.985], [8.125, 4.015, 12.225], [6.451, 1.424, 6.905], [4.1, 1.347, 18.892], [1.447, 3.856, 10.92], [10.213, 9.863, 7.464], [8.121, 3.165, 10.838], [9.634, 2.958, 10.14], [1.187, 9.284, 5.386], [5.696, 6.182, 9.362], [2.383, 4.982, 11.588], [9.506, 5.06, 7.717], [9.055, 6.17, 10.078], [5.421, 5.397, 15.36], [5.422, 9.258, 8.304], [1.712, 4.614, 7.443], [3.032, 2.526, 6.711], [6.487, 8.022, 6.254], [5.645, 2.652, 6.193], [4.112, 6.577, 9.698], [9.346, 2.083, 6.167], [3.34, 6.514, 8.284], [2.411, 8.58, 6.258], [6.914, 4.845, 7.452], [6.87, 6.32, 12.115], [8.411, 7.38, 7.99], [0.564, 9.488, 9.916], [5.802, 5.504, 16.93], [0.748, 2.589, 10.245], [0.404, 7.352, 8.387], [8.251, 6.157, 5.668], [1.647, 2.975, 7.465], [6.047, 0.08, 6.101], [4.146, 9.354, 11.4], [5.942, 1.275, 8.438], [2.397, 1.077, 15.085], [10.173, 9.781, 5.842], [5.929, 10.414, 9.341], [8.738, 3.546, 5.683], [3.096, 4.418, 12.895], [0.667, 8.96, 8.407], [3.014, 2.098, 14.005], [2.602, 9.721, 11.526], [7.224, 9.679, 9.991], [3.96, 6.629, 18.861], [2.301, 4.473, 23.045], [9.298, 4.467, 23.051], [0.55, 0.332, 22.753], [0.555, 7.057, 24.146], [7.541, 8.126, 20.481], [5.869, 9.451, 20.812], [7.553, 5.582, 22.766], [7.669, 8.283, 17.059], [7.553, 0.333, 22.76], [5.804, 5.913, 24.577], [0.534, 3.053, 22.562], [4.051, 1.804, 24.146], [9.348, 9.412, 20.929], [2.3, 0.664, 24.563], [2.265, 6.924, 20.709], [5.798, 3.101, 24.53], [2.217, 9.458, 20.933], [2.31, 8.357, 24.509], [4.069, 8.306, 22.557], [0.546, 1.805, 24.145], [7.386, 6.884, 18.692], [4.06, 7.059, 24.145], [1.258, 6.409, 14.483], [9.305, 8.354, 24.523], [7.514, 4.247, 18.891], [2.306, 5.917, 24.569], [2.293, 3.103, 24.512], [5.805, 9.718, 23.041], [0.523, 8.211, 20.425], [9.301, 0.659, 24.571], [4.054, 0.333, 22.751], [5.81, 8.355, 24.521], [7.484, 2.82, 20.391], [5.728, 0.088, 19.064], [5.804, 4.468, 23.054], [3.951, 9.386, 19.073], [5.651, 5.455, 18.963], [7.376, 1.46, 18.683], [4.045, 7.954, 20.455], [5.796, 0.658, 24.568], [7.911, 9.874, 13.193], [5.812, 6.893, 20.572], [7.549, 1.805, 24.153], [2.358, 1.637, 20.806], [9.3, 9.718, 23.044], [8.275, 1.641, 14.086], [9.308, 5.911, 24.575], [4.059, 3.054, 22.564], [5.852, 1.624, 20.659], [4.057, 5.581, 22.761], [2.411, 0.213, 19.336], [2.732, 8.014, 16.574], [5.802, 4.173, 20.818], [2.254, 4.204, 20.894], [9.292, 3.102, 24.528], [7.547, 3.052, 22.568], [2.303, 9.722, 23.037], [7.75, 9.422, 18.919], [0.551, 5.579, 22.76], [4.14, 2.756, 20.442], [1.599, 5.036, 17.034], [0.612, 2.8, 20.542], [9.28, 4.222, 20.864], [3.977, 4.124, 18.949], [9.739, 2.204, 17.015], [1.007, 3.002, 17.197], [9.318, 6.78, 17.033], [0.549, 8.304, 22.56], [7.557, 7.058, 24.152], [2.346, 5.458, 19.241], [7.559, 8.303, 22.562], [1.497, 6.323, 11.735], [9.272, 6.93, 20.506], [9.312, 0.557, 18.472], [7.473, 7.625, 10.65], [6.742, 5.045, 14.425], [9.455, 10.512, 14.423], [0.528, 4.1, 18.977], [2.429, 1.813, 16.536], [0.795, 0.964, 14.775], [0.647, 9.573, 18.825], [4.848, 0.078, 10.541], [0.113, 7.305, 13.049], [3.121, 10.146, 15.032], [9.217, 5.544, 18.908], [5.776, 0.32, 14.782], [9.064, 5.984, 13.577], [6.508, 0.986, 12.989], [5.265, 2.753, 12.942], [6.907, 8.133, 15.297], [4.893, 8.891, 15.236], [8.92, 9.885, 16.659], [1.028, 7.162, 16.458], [4.983, 9.254, 12.754], [0.685, 6.777, 18.823], [7.498, 1.72, 11.183], [9.34, 1.734, 20.323], [0.977, 1.654, 18.76], [10.307, 8.461, 14.862]]}, "run_times": ["melt and quench of 2 cells with the learned potential PET-MAD, 64 runs (172 atoms): 2,159 to 5,336 s each on 4 vCPUs (AMD EPYC, Intel Xeon).", "r²SCAN relaxation, 128 runs (172 atoms): 265 to 5,356 s each on 16 vCPUs (AMD EPYC, Intel Xeon).", "HSE06 single point, 4 runs (172 atoms): 489 to 1,378 s each on 16 vCPUs (AMD EPYC, Intel Xeon)."]}